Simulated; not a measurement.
{"fragment": "H", "formula": "H", "covered_by": "Co*, 16 in the cell, or 17.6 a nm²", "face": "CoAl(110)", "about": "Part of a network of reactions for the thermal atomic layer deposition of CoAl on itself. The slab was cut from the crystal at rev-vdW-DF2's lattice (a = 2.839 Å), and is 6.2 Å thick, with its lowest 50% of atoms held and Al and Co outermost. It's the face that NiAl and RhAl have lowest in rev-vdW-DF2, and its surface energy is 5% above that of CoAl's own lowest, (210), at the middle of the film's range of chemical potentials. In rev-vdW-DF2's tests of this slab with Cl, CO and an adatom, a finer k-mesh than the energies' moved an energy of adsorption by up to 0.02 eV (0.8%), a wider cell (where the site was the same) by 0.006 eV (0.3%), and more held layers by 0.04 eV (1.9%), where the percentages are of those energies' mean size. The clean slab has no moment in rev-vdW-DF2, but r²SCAN+rVV10 has a magnetic state that is 41 meV an atom lower, which isn't used.", "method": "Plane-wave PAW DFT in our DFT code. rev-vdW-DF2 made the structures and vibrations, from starts that learned potentials proposed, and r²SCAN+rVV10, optB88-vdW and RPBE are single points on those structures. optB88-vdW is close kin to rev-vdW-DF2, so their agreement shows little. RPBE has no dispersion, so it binds large fragments too weakly, to the slab and to each other. A star marks what is adsorbed. Energies are electronic, with no zero-point energy unless they say so. PET-MAD ran with D3 dispersion. The slab is Al32Co32, with its lowest 32 atoms held, in a cell of 0.91 nm² by 22.5 Å, with a dipole correction. Its k-mesh is 2×2 shifted for structures and 3×3 shifted for energies, which are extrapolated from a Gaussian smearing of 0.2 eV. Each energy had a search for lower electronic states. rev-vdW-DF2's also tested for a magnet, and the other methods have spin only where it found one. In a bond or a structure the slab's atoms are marked (s) and the layer's (l), and z is from the slab's highest atom under the layer alone. Atoms count as bonded within 1.22 times the sum of their covalent radii plus 0.1 Å, and hollows of different stacking aren't told apart. Wavenumbers are with the slab held still, so by the reduced mass the stretch of a bond to one of its atoms is too low, by up to about half where that atom is much the lighter. The layer is held still too, so the stretch of a heavy atom's bond to one of its light atoms can be several times too low. The layer serves as the surface. Its atoms stay near their places in the lowest arrangement found in which all touch the slab, and none of the slab's moves by over about 1.8 Å. Each energy is taken against that layer alone. Whatever the equation names is added to the whole layer. Whether such a layer would form, or last at a process's temperature, isn't tested here.", "the_layer_alone_in_rev-vdW-DF2": {"copies_by_their_bonds": {"Co to 2 Al and 2 Co": 16}, "contacts_of_bonding_length_between_copies": {"Co–Co": 32}}, "known_errors": ["Against 9 binding energies of H, O and small molecules on Ru, Rh and Ir, derived from measurements, the mean absolute error was 0.33 eV (29% of the mean size) in rev-vdW-DF2, 0.49 (43%) in r²SCAN+rVV10, 0.33 (29%) in optB88-vdW and 0.29 (25%) in RPBE. In rev-vdW-DF2, all of them were too strong. RPBE's error is mostly that of NH₃ and two alkanes, which it binds too weakly or not at all. In rev-vdW-DF2, 7 differences between them of over 0.2 eV (0.61 on average) were 25% off, and 100% had the right sign. So rev-vdW-DF2 missed our pass mark (0.2 eV and 25%, with differences under 50% off and 85% right in sign). Trends between faces are barely tested. No measured case had a halogen, a precursor or a large ligand, or was on Mo or a compound.", "That check is of clean faces. Among spectators only two values were checked, water's binding among O on Ru and CO's barrier to burning among O on Rh (with 0.44 of a layer, against the measured 0.5), and the mean absolute error was 0.18 eV (20% of the mean size) in rev-vdW-DF2, 0.33 (37%) in r²SCAN+rVV10, 0.18 (21%) in optB88-vdW and 0.27 (30%) in RPBE. These are too few for a pass.", "A lower arrangement may exist. A fragment that is no step's reactant has seldom had such a start.", "Of 161 random states and tops on covered faces, a search twice as long from another seed found one lower by over 0.1 eV for 29 (18%), by 1.12 eV at most, and only a higher one for 25. It found one for 1 of the 2 that had none.", "In 14 random cases with no spin in the narrower cells, VASP's r²SCAN+rVV10 gave the saddles' heights over their two ends within 0.008 eV of this program's on average (1.0% of their mean size), and 0.04 eV at worst."], "search": "The learned potential PET-MAD relaxed 32 starts. Another learned potential relaxed the lowest again, with more starts. DFT relaxed 5 of the proposed structures.", "reaction": "0.5 H2(g) → H*", "its_energy_eV": {"covered": {"rev-vdW-DF2": -0.64, "r²SCAN+rVV10": -0.77, "optB88-vdW": -0.59, "RPBE": -0.49, "range": "0.28 eV, 45% of their mean size (0.18 eV without RPBE)", "signs": "agree"}, "clean": {"rev-vdW-DF2": -0.74, "r²SCAN+rVV10": -0.85, "optB88-vdW": -0.68, "RPBE": -0.6}}, "rise_from_the_clean_face_eV": {"rev-vdW-DF2": 0.09, "optB88-vdW": 0.08, "RPBE": 0.11, "range": "0.03 eV, of values near zero (0.01 eV without RPBE)", "signs": "agree"}, "in_rev-vdW-DF2": {"bonded": "H to 3 Co", "bonded_on_the_clean_face": "H to 2 Co", "bonds_to_the_slab_Å": {"H1–Co(l)": [1.75, 1.76, 1.76]}, "bader_charge_e": -0.31, "work_function_eV": {"the_layer_alone": 5.24, "with_it": 5.24}, "moment_of_the_cell_μB": {"the_layer_alone": 33.8, "with_it": 33.62}, "wavenumbers_cm-1": "760 856 1067", "structure_Å": "H1 0.00 0.00 2.89; Co(l) 1.26 0.81 1.97; Co(l) -1.22 0.87 1.97; Co(l) -0.34 -1.46 1.97"}, "doubts": ["Some of these results are doubtful; see the notes after them."], "notes_on_the_results": {"doubts": ["H* has a moment, but r²SCAN+rVV10 would make the whole slab a magnet. So that method ran without spin, and its energy includes rev-vdW-DF2's change with spin, of -4.93 eV.", "H* has a moment in RPBE that differs from rev-vdW-DF2's by over 2 μB, so that energy may include the slab's own magnetism.", "The layer alone has a moment, but r²SCAN+rVV10 would make the whole slab a magnet. So that method ran without spin, and its energy includes rev-vdW-DF2's change with spin, of -5.00 eV.", "The layer alone has a moment in RPBE that differs from rev-vdW-DF2's by over 2 μB, so that energy may include the slab's own magnetism."]}, "run_times": ["a search for a fragment's layers with the learned potential PET-MAD (85 atoms): 2,120 s on 16 vCPUs (AMD EPYC).", "anneals by molecular dynamics, and relaxations with a learned potential, and not DFT (80 atoms): 112 s on one shared H100.", "relaxations with a learned potential, and not DFT, 2 runs (80 to 81 atoms): 1 to 8 s each on one shared H100.", "rev-vdW-DF2 relaxation of a slab in our DFT code, 9 runs (80 to 81 atoms): 104 to 446 s each on 16 vCPUs (AMD EPYC, Intel Xeon).", "rev-vdW-DF2 single point on a slab in our DFT code, with a search for lower electronic states, 5 runs (80 to 81 atoms): 27 to 364 s each on 16 vCPUs (AMD EPYC, Intel Xeon).", "a search for a fragment's poses with the learned potential PET-MAD (81 atoms): 108 s on 16 vCPUs (AMD EPYC).", "r²SCAN+rVV10 single point on a slab in our DFT code, with a search for lower electronic states, 2 runs (80 to 81 atoms): 175 to 284 s each on 16 vCPUs (AMD EPYC, Intel Xeon).", "optB88-vdW single point on a slab in our DFT code, with a search for lower electronic states, 2 runs (80 to 81 atoms): 192 to 261 s each on 16 vCPUs (AMD EPYC).", "RPBE single point on a slab in our DFT code, with a search for lower electronic states, 2 runs (80 to 81 atoms): 151 to 167 s each on 16 vCPUs (AMD EPYC).", "rev-vdW-DF2 force constants of an adsorbate by finite differences in our DFT code (81 atoms): 194 s on 16 vCPUs (Intel Xeon)."]}